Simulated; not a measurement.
{"formula": "Cs2W3O9(TeO3)", "space_group": "P6_3", "property": "the elastic constants, and the bulk, shear and Young's moduli", "method": {"name": "small strains, starting from the crystal as relaxed in vdW-DF-cx", "program": "VASP 6.6.1", "run_in": "vdW-DF-cx", "as_run": ["VASP strained the relaxed crystal, in vdW-DF-cx."], "by_quantity": ["bulk modulus: vdW-DF-cx, Hill's mean"], "in_general": "The cell is strained slightly along each independent direction, its atoms are relaxed, and the elastic constants are read from the stresses, in the ground state's own method and magnetic order. The moduli are Hill's means for a dense polycrystal at 0 K. They say how a perfect crystal gives at first, and nothing of when it yields or breaks. Our DFT code, VASP or ABINIT gives the forces and stresses, and our own scripts fit the constants to them. Outside our DFT code they also relax the atoms, and they correct VASP's stress for its cutoff."}, "notes": ["VASP strained the relaxed crystal, in vdW-DF-cx."], "caution": "Some of these results are doubtful; see the notes after them.", "structure": {"cell": {"a": 7.352, "c": 12.303}, "sites": [["Cs", "2b", "1/3", "2/3", 0], ["Cs", "2b", "1/3", "2/3", 0.3564], ["W", "6c", 0.1493, 0.3379, 0.6627], ["Te", "2a", 0, 0, 0.422], ["O", "6c", 0.0903, 0.5484, 0.6265], ["O", "6c", 0.1218, 0.2479, 0.1723], ["O", "6c", 0.1267, 0.8637, 0.4971], ["O", "6c", 0.1943, 0.3847, 0.8033]], "relaxed_in": "vdW-DF-cx", "starting_structure": "a measured one from the Crystallography Open Database"}, "values": {"bulk_modulus_in_GPa": 58, "shear_modulus_in_GPa": 32, "Young's_modulus_in_GPa": 82}, "notes_on_the_results": {"notes": ["Elastic constants in GPa (atoms relaxed under strains of about 1%, x along a and y in the plane of a and b): C₁₁ = 163, C₁₂ = 60.3, C₁₃ = 29.7, C₃₃ = 51.0, C₄₄ = 21.6.", "A polycrystal, by Hill's mean: bulk modulus 57.5 GPa, shear modulus 32.4 GPa, Young's modulus 81.7 GPa, Poisson's ratio 0.26. The crystal is so anisotropic that the mean is only a rough guide, since Reuss's and Voigt's bounds put the bulk modulus between 46.6 and 68.4 GPa."]}, "run_times": {"this_calculation": ["The learned potential PET-OMat, finite-difference Hessian to precondition DFT's relaxation, 5 runs (36 atoms): 11 to 29 s each on 4 vCPUs (Intel Xeon), summing to 85 s.", "VASP, vdW-DF-cx relaxation in a fixed cell for the elastic constants, 5 runs (36 atoms, 48 k-points): from 5.8 min (2 steps) to 42 min (10 steps) on 32 vCPUs, summing to 96 min.", "Together these used 51 vCPU-hours."]}}